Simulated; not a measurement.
{"formula": "Na5US5", "space_group": "C2/m", "property": "magnetic ordering temperature, exchange couplings and magnons", "method": {"name": "r²SCAN fit to collinear orders' energies, with a classical Monte Carlo", "program": "The DFT code and UppASD 6.0.2", "known_error": "Our tests had too few crystals with such spins to give its error."}, "notes": ["The couplings are from the energies of collinear orders, with the relaxed crystal held. 10 runs were made, in cells of up to 22 atoms. The k-meshes have 18 to 25 points.", "The Curie–Weiss temperature is much rougher than an ordering temperature, and can have the wrong sign where couplings compete.", "With the same couplings, quantum spins S would have mean-field and Curie–Weiss temperatures (S + 1)/S times as large as these classical ones.", "The remaining notes are on the crystal's structure and ground state.", "A partly filled 5f shell has several states in r²SCAN, and a calculation can end in one that is up to 0.1 eV per atom above the lowest, with another gap and another ranking of the magnetic orders.", "The ground state's moments on uranium are the spins alone, without the orbital moments that spin–orbit coupling brings. The real moments on uranium, and their order, may be quite different, or they may vanish.", "r²SCAN puts the filled 5f levels of uranium too high and the empty ones too low, so the real gap may be much wider than r²SCAN's.", "With spin–orbit coupling a gap in r²SCAN is usually too narrow, so it needn't be nearer the real one than the gap without.", "r²SCAN can choose the wrong magnetic order, or give one to a crystal that really has none."], "caution": "Some of these results are doubtful; see the notes after them.", "structure": {"cell": {"a": 13.132, "b": 5.465, "c": 7.865, "beta": 108.4}, "sites": [["Na", "2a", 0, 0, 0], ["Na", "4i", 0.3061, 0, 0.1747], ["Na", "4i", 0.3177, 0, 0.6403], ["U", "2c", 0, 0, 0.5], ["S", "2d", 0, 0.5, 0.5], ["S", "4i", 0.142, 0, 0.3324], ["S", "4i", 0.1525, 0, 0.8107]], "relaxed_in": "r²SCAN", "starting_structure": "a calculated one from the Open Quantum Materials Database"}, "values": {"neel_temperature_K": null}, "ground_state": {"method": "r²SCAN", "program": "dft", "energy_above_hull_meV_per_atom": 11, "magnetic_order": "antiferromagnetic"}, "notes_on_the_results": {"notes": ["Because of the f moments of U, none of the figures below is given as a value.", "They are fitted to E = −Σ J e·e over pairs of unit vectors, so a positive J favours parallel spins. There are 4 couplings, out to 8.9 Å, which take in those of longer bonds. The fit misses the energies by 0.00 meV per spin, where those energies span 6.5 meV per spin. The spins are U 1.0 μB, by the orders' net moments. Spin–orbit coupling is left out, and the functional describes the f moments of U badly, so what follows may be far from the truth.", "The chief couplings in meV, each with the first atom's number of such neighbours and how their spins lie: U–U −2.77 (2 at 5.47 Å, opposed), 0.00 (4 at 7.11 Å, half opposed), −0.36 (2 at 7.87 Å, opposed), −0.10 (4 at 8.93 Å, half opposed).", "All of one atom's couplings add up to: U +6.26 meV. In such a sum each counts as positive where it favours this order. In the model, parallel spins lie 6.5 meV per spin above this order, with the structure held.", "In the model this order is stable against every small turn, so no spiral, canting or other order lies lower.", "In a classical Monte Carlo (UppASD) it orders at 6.8 K, against 24 K in mean field. In one direction the order has next to no stiffness, so the Monte Carlo's figure depends much on the shape of the sample that was simulated, and isn't given as a value. The Curie–Weiss temperature is −26 K for these classical spins.", "Magnons, by UppASD's linear spin-wave theory without anisotropy: their band is 13 meV wide, and long waves travel at 9.9 km/s in the fastest direction. The long waves' speed in the slowest direction couldn't be settled."]}, "run_times": {"this_property": ["r²SCAN single point, 8 runs (22 atoms, spin-polarised): from 11 s to 31 s (both of those: 24 k-points) on 16 vCPUs, summing to 2.1 min.", "r²SCAN single point, 2 runs (22 atoms, 18 k-points, spin-polarised): 40 to 52 s each on 4 vCPUs (Intel Xeon).", "UppASD, classical Heisenberg Monte Carlo temperature scan with the model's ground state and spin waves (2 spins and 12 couplings per cell, supercells of some thousands of spins): 40 s on 16 vCPUs (AMD EPYC).", "Together these used 50 vCPU-minutes."]}}